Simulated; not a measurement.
{"formula": "ZrZnGe", "space_group": "Pnma", "property": "electric field gradients and quadrupole couplings", "method": {"name": "r²SCAN", "program": "dft", "known_error": "In our tests on 74 crystals, 83 quadrupole couplings of various elements lay typically 10% from the measured ones, and within 25% four times in five, though small ones can be far off."}, "notes": ["The gradients are for atoms at rest. Vzz is the tensor's principal value of largest size. A coupling is the size of eQVzz/h, for the isotope's tabulated quadrupole moment Q (Stone, IAEA, INDC(NDS)-0833, 2021)."], "caution": "Some of these results are doubtful; see the notes after them.", "values": {"sites": {"Zr": {"Vzz_1e21_V_per_m2": -3.71, "asymmetry": 0.11, "isotope": "91Zr", "quadrupole_coupling_size_MHz": 15.8, "highest_NQR_line_MHz": 4.73}, "Zn": {"Vzz_1e21_V_per_m2": 2.91, "asymmetry": 0.31, "Vzz_axis": "at 62° to its shortest bond (to Ge)", "isotope": "67Zn", "quadrupole_coupling_size_MHz": 8.6, "highest_NQR_line_MHz": 2.53}, "Ge": {"Vzz_1e21_V_per_m2": 8.59, "asymmetry": 0.05, "isotope": "73Ge", "quadrupole_coupling_size_MHz": 40.7, "highest_NQR_line_MHz": 6.79}}}, "structure": {"cell": {"a": 6.593, "b": 3.934, "c": 7.904}, "sites": [["Zr", "4c", 0.0114, 0.25, 0.1741], ["Zn", "4c", 0.1756, 0.25, 0.5825], ["Ge", "4c", 0.2852, 0.25, 0.8891]], "relaxed_in": "r²SCAN", "starting_structure": "a calculated one from the Alexandria database"}, "ground_state": {"method": "r²SCAN", "program": "dft", "energy_above_hull_meV_per_atom": 24, "magnetic_order": "none"}, "notes_on_the_results": {"notes": ["At Zr and Ge, a coarser mesh of k-points may change the gradient by up to a quarter, or by 0.04 × 10²¹ V/m² where it is small.", "The remaining notes are on the crystal's structure and ground state.", "The crystal lies 24 meV per atom above another structure of this formula, one built by analogy with a form of HfCuGe, in space group I4/mmm."]}, "run_times": {"this_property": ["r²SCAN single point with electric field gradients (12 atoms, 924 k-points): 9 s on 16 vCPUs (AMD EPYC).", "r²SCAN single point with electric field gradients (12 atoms, 420 k-points): 29 s on 4 vCPUs (Intel Xeon).", "Together these used 4.3 vCPU-minutes."]}}